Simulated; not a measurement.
{"formula": "RbIO2Cl2", "space_group": "Cmcm", "property": "orbital make-up of the electronic states", "method": {"name": "r²SCAN+rVV10, with Löwdin's projections of the states", "program": "our DFT code", "known_error": "In our tests on 61 crystals, our DFT code and VASP agreed within 0.05 eV on a centre and 1 point on a share nine times in ten, but another choice of orbitals often changes a share by 10 to 60% of itself, and typically moves a centre by 0.1 eV, or by 0.3 for an early metal's d and 0.7 for a metal's p."}, "notes": ["Our DFT code projects the states on free atoms' orbitals, made orthogonal by Löwdin's method, and our own script averages over energy, so counts and shares are approximate.", "A shell's centre is the mean energy of the middle 80% of its filled states, over all its element's atoms, and its marks are the means around their 10% and 90% points. Its count includes its share of the bonds, so a formally empty shell has one too.", "What a shell has below the lowest energy that is counted, as in the 2s bands of N, O and F, is left out, so its count can be short.", "Energies are from the valence-band top, and states are counted down to −12 eV, or −17 for Rb 4p. A shell may have gaps between its marks, so its centre is a mean and needn't be a level. Weight in a distant band can pull a mark far out, and the centre too.", "The shares of the highest filled and the lowest empty state are means over any states that are degenerate with them. Those within 0.3 eV can differ, since a flatter band nearby can outweigh that state.", "The rest of the states lies in shells that aren't named, such as most elements' outer s, or in no orbital, as between the atoms. Most metals' empty p shells aren't projected on, so their neighbours' counts and shares take in part of that weight.", "These states are calculated without spin–orbit coupling, which would split I 5p and Rb 4p.", "The remaining notes are on the crystal's structure and ground state.", "The gap of a halide in r²SCAN+rVV10 is typically 25 to 35% too narrow, by our tests."], "values": {"filled_shells": {"Rb 4p": {"electrons_per_atom": 6.0, "centre_eV": -8.3, "lower_mark_eV": -8.6, "upper_mark_eV": -8.2}, "I 5p": {"electrons_per_atom": 2.4, "centre_eV": -4.54, "lower_mark_eV": -5.9, "upper_mark_eV": -2.5}, "Cl 3p": {"electrons_per_atom": 5.5, "centre_eV": -0.74, "lower_mark_eV": -2.9, "upper_mark_eV": -0.1}, "O 2p": {"electrons_per_atom": 4.9, "centre_eV": -1.7, "lower_mark_eV": -4.6, "upper_mark_eV": -0.2}}, "shares_within_0.3_eV_of_the_valence_band_top_percent": {"Cl 3p": 66, "O 2p": 29, "I 5p": 2, "the rest": 4}, "shares_within_0.3_eV_of_the_conduction_band_bottom_percent": {"I 5p": 42, "Cl 3p": 30, "O 2p": 16, "the rest": 12}, "shares_of_the_highest_filled_state_percent": {"Cl 3p": 79, "O 2p": 12, "I 5p": 3, "the rest": 6}, "shares_of_the_lowest_empty_state_percent": {"I 5p": 45, "Cl 3p": 32, "O 2p": 14, "the rest": 9}}, "structure": {"cell": {"a": 10.143, "b": 8.163, "c": 7.829}, "sites": [["Rb", "4a", 0, 0, 0], ["I", "4c", 0, 0.4703, 0.25], ["Cl", "8g", 0.2505, 1.0056, 0.25], ["O", "8f", 0, 0.3325, 0.073]], "relaxed_in": "r²SCAN+rVV10", "starting_structure": "a calculated one from the Open Quantum Materials Database"}, "ground_state": {"method": "r²SCAN+rVV10", "program": "our DFT code", "energy_above_hull_meV_per_atom": 70, "magnetic_order": "none"}, "notes_on_the_results": {"notes": ["The highest energy at which Rb 4p holds most of the states is −8.10 eV, and the next band begins 3.05 eV above that."]}, "run_times": {"this_property": ["Our DFT code, r²SCAN+rVV10 single point with density of states (12 atoms, 4×4×4 k-mesh, 567-point k-mesh for the density of states): 27 s on 16 vCPUs (Intel Xeon)."]}}